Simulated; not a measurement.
{"material": "amorphous SiO₂/largely crystalline HfO₂ with an oxide layer of 75% P and 25% Po", "family": "dipole layers between amorphous silica and largely crystalline hafnia", "design": {"dopant": "P", "codopant": "Po", "share": 25}, "added_cations_1e14_per_cm2": {"P": 5.44, "Po": 1.81}, "method": "Learned potentials made this structure. NEP89 quenched the two films, and PET-MAD relaxed them, and then, with every mass set to 25 u, melted the middle of the stack at 5000 K, held it at 3200 K for 4.5 ps, cooled it to 1400 K in 9 ps and then to 100 K, and relaxed it. r²SCAN at 500 eV (PAW, Γ point, dipole correction) then relaxed it for up to 12 steps, towards 0.12 eV/Å. Atoms tagged 0 stayed where the potentials put them, and those tagged 2 moved as one body. The undoped stacks' and crystalline oxides' values were calculated beforehand in the DFT code, with the same PAW files. A threshold shift is the vacuum step of a blank, which is the same stack with a layer of HfO₂, less this stack's. In trials with P alone, no chain of bonds joined the silica to the hafnia in 3 of 16 cells. The shift of such a cell is that of two separate faces with the oxide between them, and not of a bonded gate stack.", "check_against_measurements": "This method missed its check: for six elements, differences between mean shifts were 0.32 V off, where 0.25 was allowed and predicting no change gives 0.44. That supports a large change's direction, and not its size. The other quantities are unchecked. No measured shift was compared for P. No measured shift was compared for Po.", "limits": "There is no silicon channel, gate metal or fixed charge, and the layer was put at the interface by hand. The potentials have no explicit long-range electrostatics. PET-MAD's energies favour large dipoles more than r²SCAN's do, so it probably exaggerates differences between layers. The slab's free faces can set its gap. The melt's height is fixed by an assumed volume for each oxide, which the added thickness mostly repeats.", "note": "This is one small glass. Its step scatters from glass to glass by 0.6 to 1.2 V, depending on the layer, so only the mean of many is a prediction. A state's shares are as the DFT code divides it among the atoms, and another division would give other shares.", "zero_of_the_shifts": "The blank only adds HfO₂ to HfO₂, which should shift nothing, yet its vacuum step lies 0.26 ± 0.05 V from that of the stack with no layer, for an unknown cause. So the zero of these shifts is unsure by about that much, and those from the blank were mostly more negative than the measured ones.", "threshold_shift_of_all_cells_V": {"mean": -1.216, "standard_error": 0.086, "cells": 121, "mean_from_the_stack_with_no_layer": -0.967}, "r2SCAN": {"vacuum_step_hafnia_less_silica_eV": 0.969, "slab_gap_eV": 0.906, "highest_filled_state_shares": {"O": 0.94, "Si": 0.0, "Hf": 0.06, "P": 0.0, "Po": 0.0}, "lowest_empty_state_shares": {"O": 0.47, "Si": 0.04, "Hf": 0.0, "P": 0.0, "Po": 0.49}, "threshold_shift_V": -1.885, "largest_force_left_eV_per_angstrom": 1.812, "dopants": {"P": {"effective_coordination_number": 3.87, "oxygen_bond_angstrom": 1.538, "share_of_its_oxygens_on_Si": 0.35, "share_of_its_oxygens_on_Hf": 0.48}, "Po": {"effective_coordination_number": 3.04, "oxygen_bond_angstrom": 2.022, "share_of_its_oxygens_on_Si": 0.57, "share_of_its_oxygens_on_Hf": 0.29}}, "Si_O_Si_bridges": 40, "oxygens_on_one_Si": 16, "O_O_bonds": 0}, "structure_from_the_learned_potentials": {"cell_angstrom": [10.5, 10.5, 31.0], "elements": "O O O O O O O O O O Si O O Si O Si O Si Si Si O O Si O Si Si O O O O O O O O O Si Si Si Si O O O O Si Si Si Si O O O O O O Si O Si Si Si O Si Si O O O Si O O O O O O O O O Hf O O Hf O O O O Hf Hf O Hf Hf O O O O O O O Hf Hf Hf O O O Hf O O O O Hf O O O O O Hf Hf O O O O Hf O O O Hf Hf O O Hf Hf O O O Hf O Hf O O Hf Hf O Hf O Hf O O O P O O O O P O P P P O O O O Po O O O O P O O O O Po O O", "tags": "111111010110011001101100110001111110100000001100101011010100010101000000212212122222111121121111122112211112221212222211212122112222211111212211111111111111111111111111111", "positions_angstrom": [[4.1, 6.766, 13.78], [6.589, 6.687, 13.363], [3.056, 10.239, 18.411], [0.323, 10.368, 11.268], [9.838, 4.225, 10.811], [1.709, 4.664, 11.474], [4.453, 9.65, 7.185], [2.768, 7.869, 17.382], [8.537, 1.467, 6.736], [8.661, 6.892, 11.093], [5.205, 6.115, 12.792], [7.376, 3.233, 5.423], [0.946, 4.693, 7.425], [3.276, 3.619, 14.621], [5.411, 0.2, 11.007], [6.876, 3.673, 9.346], [5.668, 2.308, 6.948], [7.824, 8.308, 11.22], [0.715, 0.872, 12.561], [7.638, 4.477, 6.464], [7.4, 4.76, 10.393], [6.97, 2.106, 9.84], [7.037, 1.801, 6.208], [3.736, 7.984, 9.244], [0.797, 3.507, 10.772], [9.901, 10.099, 9.96], [4.227, 7.091, 6.837], [0.634, 2.072, 7.016], [2.06, 8.692, 7.318], [4.795, 8.397, 19.222], [2.264, 4.683, 14.026], [4.685, 6.367, 11.268], [8.462, 9.554, 10.423], [0.642, 2.317, 11.817], [1.819, 6.982, 12.626], [10.15, 5.696, 7.448], [1.413, 5.442, 12.863], [1.544, 3.213, 7.754], [5.978, 0.838, 9.595], [6.539, 0.26, 5.831], [0.088, 8.867, 9.15], [5.784, 6.479, 8.813], [7.687, 3.846, 7.962], [4.573, 2.698, 8.074], [7.52, 7.813, 14.036], [5.106, 7.285, 10.023], [0.469, 8.68, 7.568], [9.09, 5.178, 6.323], [6.313, 8.192, 10.614], [5.279, 3.87, 8.988], [3.758, 8.793, 12.261], [10.352, 9.984, 6.793], [0.004, 0.699, 13.935], [3.831, 8.917, 18.021], [9.738, 0.863, 8.923], [2.966, 7.865, 13.362], [5.798, 6.813, 7.206], [8.873, 5.448, 10.367], [4.536, 1.378, 9.03], [9.944, 0.983, 7.322], [3.575, 8.362, 7.655], [8.847, 7.095, 14.613], [6.461, 5.6, 6.377], [2.375, 0.6, 12.666], [6.073, 9.755, 7.048], [10.335, 9.544, 16.576], [9.519, 5.755, 8.942], [6.605, 8.215, 6.896], [3.15, 3.108, 7.413], [6.627, 10.364, 8.463], [1.504, 2.949, 9.342], [10.481, 7.232, 7.051], [4.662, 1.346, 23.76], [0.774, 8.253, 19.608], [1.16, 8.067, 25.149], [1.157, 9.321, 23.566], [8.184, 10.218, 19.913], [6.409, 5.483, 24.049], [4.766, 4.181, 15.096], [1.162, 6.596, 23.762], [6.408, 4.108, 25.519], [8.156, 9.323, 23.566], [9.91, 5.484, 24.049], [4.662, 2.816, 25.151], [7.075, 10.337, 17.148], [1.21, 3.949, 21.453], [9.75, 1.238, 20.337], [9.99, 8.001, 21.793], [8.159, 6.599, 23.759], [6.459, 4.806, 22.017], [7.809, 2.194, 20.528], [1.163, 4.07, 23.569], [6.46, 10.326, 22.031], [3.08, 0.222, 21.792], [1.273, 8.24, 16.216], [1.238, 9.217, 21.331], [3.105, 1.144, 19.93], [2.912, 1.668, 25.577], [2.909, 4.109, 25.528], [5.096, 0.499, 19.899], [8.227, 3.928, 21.465], [9.905, 1.669, 25.576], [2.912, 6.92, 25.577], [5.336, 3.353, 19.743], [7.484, 4.694, 19.638], [10.086, 6.836, 20.155], [9.148, 4.695, 15.495], [6.409, 9.36, 25.524], [8.16, 1.351, 23.751], [4.66, 6.598, 23.758], [6.269, 7.914, 21.301], [9.907, 0.233, 24.05], [4.506, 4.414, 21.358], [6.408, 6.917, 25.576], [9.91, 6.919, 25.575], [4.666, 9.322, 23.564], [4.657, 4.071, 23.568], [2.909, 0.234, 24.049], [2.742, 5.226, 22.024], [9.871, 5.254, 21.643], [1.159, 1.346, 23.766], [4.72, 9.245, 21.372], [4.661, 8.067, 25.149], [9.863, 5.484, 18.369], [2.91, 9.36, 25.518], [8.16, 2.817, 25.145], [6.879, 1.052, 19.131], [5.854, 5.226, 17.982], [8.16, 4.075, 23.563], [6.414, 1.666, 25.574], [8.159, 8.068, 25.15], [9.908, 4.111, 25.52], [6.412, 0.231, 24.048], [10.034, 2.708, 21.754], [0.152, 3.205, 19.413], [6.25, 6.883, 19.425], [8.068, 8.98, 21.49], [8.226, 7.407, 19.93], [1.16, 2.819, 25.153], [2.959, 8.264, 21.475], [2.911, 5.481, 24.054], [9.905, 9.36, 25.522], [9.813, 10.492, 21.917], [2.878, 2.933, 20.945], [5.451, 3.395, 13.856], [1.199, 4.092, 17.32], [6.855, 7.815, 17.555], [1.362, 5.252, 19.702], [5.462, 4.505, 12.744], [0.456, 4.511, 18.68], [0.464, 6.525, 15.634], [6.351, 4.021, 18.75], [1.864, 2.649, 17.13], [6.445, 8.992, 16.723], [6.849, 8.727, 15.213], [1.138, 0.539, 20.122], [7.871, 8.763, 12.782], [2.307, 8.634, 14.596], [9.432, 0.816, 16.327], [6.651, 2.606, 14.014], [4.053, 2.64, 13.528], [4.747, 5.938, 20.272], [2.825, 2.436, 18.236], [9.784, 5.842, 14.869], [9.062, 1.27, 18.235], [2.581, 2.764, 15.77], [6.826, 2.8, 17.947], [0.834, 1.571, 16.932], [3.334, 10.348, 11.052], [4.905, 9.185, 16.721], [10.374, 5.485, 13.421]]}, "structure_after_r2SCAN": {"cell_angstrom": [10.5, 10.5, 31.0], "elements": "O O O O O O O O O O Si O O Si O Si O Si Si Si O O Si O Si Si O O O O O O O O O Si Si Si Si O O O O Si Si Si Si O O O O O O Si O Si Si Si O Si Si O O O Si O O O O O O O O O Hf O O Hf O O O O Hf Hf O Hf Hf O O O O O O O Hf Hf Hf O O O Hf O O O O Hf O O O O O Hf Hf O O O O Hf O O O Hf Hf O O Hf Hf O O O Hf O Hf O O Hf Hf O Hf O Hf O O O P O O O O P O P P P O O O O Po O O O O P O O O O Po O O", "tags": "111111010110011001101100110001111110100000001100101011010100010101000000212212122222111121121111122112211112221212222211212122112222211111212211111111111111111111111111111", "positions_angstrom": [[4.424, 6.594, 13.875], [6.845, 6.437, 13.075], [2.949, 9.05, 17.886], [0.407, 10.386, 11.178], [9.933, 4.252, 10.826], [1.88, 4.622, 11.436], [4.453, 9.65, 7.185], [3.15, 6.532, 17.112], [8.537, 1.467, 6.736], [8.707, 6.907, 11.015], [5.352, 5.996, 12.709], [7.376, 3.233, 5.423], [0.946, 4.693, 7.425], [3.577, 3.143, 14.3], [5.46, 0.17, 11.014], [6.876, 3.673, 9.346], [5.668, 2.308, 6.948], [7.847, 8.303, 11.145], [0.697, 0.842, 12.509], [7.638, 4.477, 6.464], [7.455, 4.732, 10.389], [6.975, 2.105, 9.817], [7.037, 1.801, 6.208], [3.736, 7.984, 9.244], [0.883, 3.515, 10.791], [9.916, 10.105, 9.946], [4.227, 7.091, 6.837], [0.634, 2.072, 7.016], [2.06, 8.692, 7.318], [4.996, 7.481, 18.835], [2.648, 4.379, 13.929], [4.686, 6.391, 11.266], [8.468, 9.579, 10.384], [0.759, 2.312, 11.826], [2.122, 6.807, 12.831], [10.15, 5.696, 7.448], [1.724, 5.255, 12.922], [1.544, 3.213, 7.754], [5.978, 0.838, 9.595], [6.539, 0.26, 5.831], [0.088, 8.867, 9.15], [5.784, 6.479, 8.813], [7.687, 3.846, 7.962], [4.573, 2.698, 8.074], [7.768, 7.537, 13.804], [5.106, 7.282, 10.013], [0.469, 8.68, 7.568], [9.09, 5.178, 6.323], [6.326, 8.198, 10.561], [5.279, 3.87, 8.988], [3.926, 8.783, 12.676], [10.352, 9.984, 6.793], [-0.214, 0.61, 13.747], [3.978, 7.824, 17.628], [9.738, 0.863, 8.923], [3.181, 7.671, 13.726], [5.798, 6.813, 7.206], [8.922, 5.43, 10.379], [4.536, 1.378, 9.03], [9.944, 0.983, 7.322], [3.575, 8.362, 7.655], [9.191, 6.944, 14.232], [6.461, 5.6, 6.377], [2.303, 0.506, 12.825], [6.073, 9.755, 7.048], [10.394, 8.948, 16.298], [9.519, 5.755, 8.942], [6.605, 8.215, 6.896], [3.15, 3.108, 7.413], [6.627, 10.364, 8.463], [1.504, 2.949, 9.342], [10.481, 7.232, 7.051], [4.824, 0.4, 23.264], [0.794, 7.344, 18.75], [1.322, 7.122, 24.654], [1.319, 8.375, 23.071], [8.314, 9.336, 19.471], [6.571, 4.537, 23.553], [5.131, 3.519, 14.787], [1.324, 5.65, 23.266], [6.57, 3.162, 25.024], [8.318, 8.377, 23.071], [10.071, 4.539, 23.554], [4.824, 1.87, 24.655], [7.068, 9.569, 17.087], [1.393, 3.045, 20.97], [9.874, 0.345, 19.909], [10.255, 7.088, 21.169], [8.321, 5.653, 23.264], [6.62, 3.928, 21.51], [7.953, 1.3, 20.209], [1.325, 3.124, 23.074], [6.601, 9.439, 21.481], [3.147, -0.739, 21.316], [1.449, 7.691, 16.784], [1.399, 8.33, 20.886], [3.14, 0.188, 19.415], [3.073, 0.722, 25.081], [3.071, 3.163, 25.032], [5.061, -0.472, 19.414], [8.398, 3.054, 21.004], [10.067, 0.724, 25.081], [3.074, 5.974, 25.082], [5.563, 2.345, 19.29], [7.656, 3.758, 19.141], [10.236, 5.897, 19.596], [9.018, 4.606, 15.278], [6.571, 8.414, 25.029], [8.322, 0.405, 23.255], [4.822, 5.652, 23.262], [6.422, 7.0, 20.836], [10.069, -0.712, 23.554], [4.677, 3.446, 20.883], [6.57, 5.971, 25.08], [10.072, 5.973, 25.08], [4.828, 8.376, 23.069], [4.819, 3.125, 23.073], [3.071, -0.712, 23.554], [2.937, 4.269, 21.527], [10.052, 4.36, 21.134], [1.321, 0.4, 23.271], [4.859, 8.311, 20.885], [4.823, 7.121, 24.653], [10.012, 4.406, 17.947], [3.072, 8.414, 25.022], [8.322, 1.872, 24.65], [6.912, 0.184, 18.868], [6.002, 4.26, 17.512], [8.322, 3.129, 23.068], [6.576, 0.72, 25.078], [8.321, 7.122, 24.655], [10.07, 3.165, 25.025], [6.574, -0.715, 23.553], [10.215, 1.83, 21.265], [0.598, 2.26, 18.959], [6.417, 5.924, 18.976], [8.213, 8.069, 20.994], [8.376, 6.433, 19.49], [1.322, 1.873, 24.658], [3.055, 7.322, 20.842], [3.072, 4.535, 23.558], [10.067, 8.415, 25.026], [9.971, 9.547, 21.451], [3.044, 1.963, 20.432], [5.673, 3.067, 13.33], [1.566, 3.307, 16.913], [7.009, 6.991, 17.177], [1.552, 4.448, 19.261], [5.496, 4.402, 12.5], [0.738, 3.605, 18.246], [0.502, 6.194, 15.726], [6.536, 3.066, 18.261], [2.137, 1.848, 16.606], [6.556, 8.253, 16.508], [7.039, 8.279, 15.032], [1.234, -0.465, 19.596], [7.934, 8.698, 12.702], [2.491, 8.244, 15.016], [9.522, 0.193, 16.012], [6.9, 2.287, 13.11], [4.243, 2.356, 12.974], [4.92, 4.946, 19.775], [3.078, 1.41, 17.662], [9.926, 5.63, 14.789], [9.268, 0.582, 17.934], [2.89, 2.094, 15.276], [6.989, 1.83, 17.484], [1.004, 0.921, 16.319], [3.457, 10.15, 11.382], [5.023, 8.331, 16.405], [10.7, 5.138, 13.464]]}, "run_times": ["melt and quench of 2 cells with the learned potential PET-MAD, 64 runs (171 atoms): 2,550 to 6,141 s each on 4 vCPUs (AMD EPYC, Intel Xeon).", "r²SCAN relaxation, 126 runs (171 atoms): 370 to 3,231 s each on 16 vCPUs (AMD EPYC, Intel Xeon).", "HSE06 single point, 4 runs (171 atoms): 713 to 1,000 s each on 16 vCPUs (AMD EPYC)."]}